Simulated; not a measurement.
{"material": "amorphous Hf₀.₇Si₀.₃O₂ on InGaAs₂", "family": "amorphous insulators on silicon, germanium and other cubic channels", "design": {"channel": "InGaAs2", "host": "Hf", "guest": "Si", "share": 0.3, "nitrogen": 0}, "what": "one periodic stack of amorphous Hf₀.₇Si₀.₃O₂ and InGaAs₂(001), with two interfaces", "formula": "Ga24Hf33In24As40O106Si14", "method": "A stack is periodic, with two abrupt interfaces on InGaAs₂(001), and has no native oxide, interlayer, hydrogen or fixed charge. Both of the channel's faces end in Ga and In. The insulator has just enough extra anions to take the electrons of the faces' cut bonds. The channel is an unstrained, ordered cell of eight atoms, and not a random alloy. The insulator was melted and quenched between the faces by the learned potential PET-MAD, with every mass set to 25 u, under restraints that keep the channel whole, its back bonds free of anions, the anions apart and the film unpolarised. Then r²SCAN relaxed it for up to about eight steps at one k-point, with the channel's inner planes held, and lined up the two sides by the potentials at their atoms. The insulator's edges are medians over 6 cells of the glass alone, which PET-MAD quenched and r²SCAN relaxed. They are from PBE0 with 1/ε∞ of exact exchange, in one snapshot of PET-MAD's zero-point and 300 K vibrations. The channel's edges are HSE06's at r²SCAN's lattice, with the valence edge raised as spin–orbit coupling raises r²SCAN's. The code is our DFT code, but for the channel's lattice and spin–orbit shift and the glass's ε∞, which are VASP's.", "check_against_measurements": {"summary": "This method failed its check, against internal photoemission from one group on 12 channels and photoemission from seven groups on silicon. Between channels, a change in the insulator's conduction edge over the channel's valence edge was 0.68 eV off (root mean square), where 0.5 was allowed and predicting no change gives 0.70. A change of insulator was 0.69 eV off for electrons, against 0.64, and 0.87 for holes, against 0.92. Without silica, both were about twice as far off as predicting no change. Against internal photoemission, the conduction edges of insulators other than silica lay 0.5 eV too low on silicon, on average, and 0.5 eV too high on germanium. Barriers for holes were 0.7 eV too high on average, and Al₂O₃'s and HfO₂'s on silicon 0.9 to 2.3 eV too high. Nine of the alloy channels weren't compared, SiGe among them. The channel's gap, which the barrier for electrons subtracts, is unchecked, as are the density, the permittivity and the bonds.", "properties": {}}, "caveats": ["The potential feels no long-range field, and it sets where the ions near the interface end up, and so the interface's dipole. Melting eight pairs again in r²SCAN moved their mean barriers by up to 0.7 eV, and the standard errors leave that out.", "A stack has a gap if r²SCAN gives it over 0.3 eV at its one k-point. The others are averaged in, and the mean is unsound if they are the majority.", "By our own rule, a cell is partly crystallised if its cations' strongest Bragg peak is over half a perfect crystal's. Glassy ones have 0.15 to 0.4 of it, and some lie between.", "The hybrid's gaps of these glasses can miss those of real films by about 2 eV either way. Silica's is 9.9 eV against a measured 8.9 (Afanas'ev and Stesmans, 2000)."], "against_photoemission": "This very pair wasn't compared. In the check's HfO₂ on InGaAs₂, the insulator's conduction edge over the channel's valence edge is within 0.1 eV of one group's measured value, and the barrier for holes is 0.55 eV above what follows from that group's gap of the insulator. This design may miss by another amount.", "this_stack": {"electron_barrier_ev": 3.274, "hole_barrier_ev": 3.107, "r2scan_gap_at_one_k_point_ev": 1.609}, "mean_of_all_stacks": {"electron_barrier_ev": 3.303, "hole_barrier_ev": 3.077, "percent_with_a_gap": 100.0}, "partly_crystallised": false, "strongest_bragg_peak_of_the_cations": 0.208, "mean_atom_of_the_channel_faces": {"bonds_to_insulator_anions": 2.188, "bonds_to_insulator_cations": 0.062, "bonds_along_the_face": 0.0, "share_with_under_four_bonds": 0.0}, "largest_force_left_ev_angstrom": 0.062, "quench_ps": 13.8, "structure_from_learned_potential": {"lattice_angstrom": [[11.782, 0.0, 0.0], [0.0, 11.782, 0.0], [0.0, 0.0, 33.271]], "sites_fractional": [["Ga", 0.9922, 0.0081, 0.447], ["In", 0.2932, 0.2886, 0.4367], ["Ga", 0.0226, 0.5306, 0.4376], ["In", 0.2514, 0.7662, 0.4389], ["Ga", 0.4829, 0.9909, 0.4447], ["In", 0.7484, 0.2583, 0.4434], ["Ga", 0.5058, 0.5181, 0.4361], ["In", 0.7228, 0.7354, 0.4439], ["As", 0.1165, 0.3761, 0.4004], ["As", 0.393, 0.1285, 0.3975], ["As", 0.1024, 0.8785, 0.3982], ["As", 0.385, 0.6379, 0.3955], ["As", 0.6166, 0.3775, 0.3976], ["As", 0.8833, 0.1305, 0.3999], ["As", 0.6115, 0.8789, 0.4001], ["As", 0.8782, 0.6317, 0.3994], ["Ga", 0.9996, 0.2493, 0.3546], ["In", 0.2461, 0.9997, 0.3565], ["Ga", 0.0007, 0.751, 0.354], ["In", 0.2505, 0.5033, 0.3543], ["Ga", 0.5046, 0.2501, 0.3529], ["In", 0.7521, 0.0021, 0.3554], ["Ga", 0.5025, 0.756, 0.3528], ["In", 0.7533, 0.501, 0.3536], ["As", 0.1151, 0.125, 0.3098], ["As", 0.385, 0.375, 0.3098], ["As", 0.1151, 0.625, 0.3098], ["As", 0.385, 0.875, 0.3098], ["As", 0.6151, 0.125, 0.3098], ["As", 0.885, 0.375, 0.3098], ["As", 0.6151, 0.625, 0.3098], ["As", 0.885, 0.875, 0.3098], ["Ga", 0.0, 0.0, 0.2656], ["In", 0.25, 0.25, 0.2656], ["Ga", 0.0, 0.5, 0.2656], ["In", 0.25, 0.75, 0.2656], ["Ga", 0.5, 0.0, 0.2656], ["In", 0.75, 0.25, 0.2656], ["Ga", 0.5, 0.5, 0.2656], ["In", 0.75, 0.75, 0.2656], ["As", 0.1151, 0.375, 0.2213], ["As", 0.385, 0.125, 0.2213], ["As", 0.1151, 0.875, 0.2213], ["As", 0.385, 0.625, 0.2213], ["As", 0.6151, 0.375, 0.2213], ["As", 0.885, 0.125, 0.2213], ["As", 0.6151, 0.875, 0.2213], ["As", 0.885, 0.625, 0.2213], ["Ga", 0.0, 0.25, 0.1771], ["In", 0.25, 0.0, 0.1771], ["Ga", 0.0, 0.75, 0.1771], ["In", 0.25, 0.5, 0.1771], ["Ga", 0.5, 0.25, 0.1771], ["In", 0.75, 0.0, 0.1771], ["Ga", 0.5, 0.75, 0.1771], ["In", 0.75, 0.5, 0.1771], ["As", 0.1151, 0.125, 0.1328], ["As", 0.385, 0.375, 0.1328], ["As", 0.1151, 0.625, 0.1328], ["As", 0.385, 0.875, 0.1328], ["As", 0.6151, 0.125, 0.1328], ["As", 0.885, 0.375, 0.1328], ["As", 0.6151, 0.625, 0.1328], ["As", 0.885, 0.875, 0.1328], ["Ga", 0.9986, 0.0049, 0.0906], ["In", 0.2539, 0.2469, 0.0879], ["Ga", 0.0043, 0.4978, 0.0887], ["In", 0.2563, 0.7433, 0.0864], ["Ga", 0.4986, 0.0061, 0.089], ["In", 0.7523, 0.2464, 0.0863], ["Ga", 0.5018, 0.5004, 0.0871], ["In", 0.7456, 0.7526, 0.0898], ["As", 0.1305, 0.3822, 0.0424], ["As", 0.3736, 0.1099, 0.0435], ["As", 0.1169, 0.8828, 0.0503], ["As", 0.3939, 0.6231, 0.0372], ["As", 0.6093, 0.3683, 0.0431], ["As", 0.8974, 0.123, 0.0407], ["As", 0.624, 0.8888, 0.045], ["As", 0.8777, 0.6193, 0.0489], ["Ga", 0.0524, 0.2252, 0.0035], ["In", 0.2299, 0.9781, 0.9922], ["Ga", 0.9906, 0.7598, 0.0141], ["In", 0.2853, 0.4696, 0.9916], ["Ga", 0.4781, 0.2473, 0.0029], ["In", 0.7852, 0.9751, 0.9961], ["Ga", 0.4929, 0.7827, 0.0006], ["In", 0.7523, 0.4928, 0.0036], ["O", 0.2177, 0.5515, 0.675], ["O", 0.4123, 0.3397, 0.5813], ["Hf", 0.0718, 0.8548, 0.7528], ["O", 0.8699, 0.1266, 0.5778], ["Hf", 0.3283, 0.5174, 0.7965], ["O", 0.9076, 0.852, 0.9761], ["O", 0.3307, 0.7469, 0.6715], ["Hf", 0.1128, 0.3928, 0.5564], ["O", 0.8106, 0.2188, 0.9166], ["O", 0.6866, 0.9603, 0.7819], ["O", 0.8441, 0.3637, 0.9786], ["Si", 0.1065, 0.6204, 0.9476], ["O", 0.8427, 0.7302, 0.9067], ["O", 0.6297, 0.3751, 0.6153], ["O", 0.5224, 0.1629, 0.955], ["O", 0.2402, 0.4407, 0.5243], ["O", 0.2902, 0.2316, 0.4966], ["Si", 0.4409, 0.7197, 0.8568], ["O", 0.9477, 0.9536, 0.7294], ["O", 0.191, 0.389, 0.6087], ["Hf", 0.8775, 0.2548, 0.8538], ["O", 0.3748, 0.603, 0.845], ["Si", 0.8683, 0.8391, 0.5119], ["O", 0.5004, 0.7602, 0.8145], ["O", 0.1912, 0.0318, 0.8621], ["Hf", 0.6235, 0.4485, 0.8475], ["O", 0.9063, 0.3909, 0.8981], ["O", 0.6028, 0.6075, 0.4667], ["O", 0.5174, 0.8936, 0.6411], ["Hf", 0.9848, 0.1224, 0.7516], ["O", 0.9847, 0.5561, 0.9415], ["O", 0.4348, 0.6163, 0.7561], ["Hf", 0.34, 0.0146, 0.7547], ["O", 0.9818, 0.0955, 0.4968], ["O", 0.6972, 0.922, 0.7036], ["O", 0.5667, 0.3038, 0.8914], ["O", 0.0975, 0.7241, 0.9146], ["O", 0.2341, 0.8913, 0.7598], ["O", 0.0094, 0.1198, 0.6871], ["O", 0.1469, 0.0659, 0.4512], ["O", 0.7356, 0.1272, 0.8512], ["Hf", 0.3283, 0.2847, 0.6302], ["O", 0.7655, 0.5327, 0.5275], ["Si", 0.5459, 0.6713, 0.7809], ["Hf", 0.6188, 0.2101, 0.6151], ["O", 0.0802, 0.2316, 0.5407], ["O", 0.3427, 0.8515, 0.5868], ["Hf", 0.9932, 0.8485, 0.9199], ["Hf", 0.674, 0.6933, 0.9208], ["O", 0.7345, 0.1658, 0.4993], ["Hf", 0.3696, 0.8525, 0.524], ["O", 0.1516, 0.7384, 0.6241], ["O", 0.7534, 0.7595, 0.506], ["O", 0.1131, 0.7715, 0.7035], ["Hf", 0.5217, 0.0215, 0.6754], ["O", 0.203, 0.3859, 0.7967], ["O", 0.0148, 0.5032, 0.7751], ["O", 0.5427, 0.0371, 0.4934], ["Hf", 0.3657, 0.9983, 0.8628], ["Hf", 0.4553, 0.7452, 0.6226], ["O", 0.5736, 0.2023, 0.7934], ["Si", 0.1973, 0.7905, 0.6665], ["O", 0.2432, 0.7493, 0.5104], ["O", 0.5317, 0.0231, 0.8894], ["O", 0.049, 0.0136, 0.7974], ["O", 0.9813, 0.7621, 0.5208], ["O", 0.4085, 0.9986, 0.8076], ["O", 0.5387, 0.6764, 0.8872], ["Hf", 0.5073, 0.4906, 0.6064], ["O", 0.1319, 0.6293, 0.4566], ["O", 0.1923, 0.6153, 0.796], ["O", 0.3706, 0.8946, 0.4642], ["O", 0.5123, 0.4984, 0.54], ["O", 0.8871, 0.9002, 0.4685], ["O", 0.1078, 0.6803, 0.9914], ["Hf", 0.8298, 0.0193, 0.6859], ["O", 0.8106, 0.1314, 0.7332], ["O", 0.2147, 0.5399, 0.9422], ["Si", 0.0582, 0.0213, 0.8463], ["O", 0.3367, 0.0775, 0.9227], ["O", 0.8869, 0.1728, 0.7996], ["Si", 0.6295, 0.891, 0.7453], ["Hf", 0.619, 0.6342, 0.5296], ["Hf", 0.9003, 0.2091, 0.5277], ["Hf", 0.5133, 0.982, 0.9463], ["Hf", 0.2019, 0.5758, 0.6173], ["O", 0.7261, 0.5459, 0.8837], ["O", 0.5818, 0.8185, 0.9529], ["O", 0.3624, 0.205, 0.7731], ["Hf", 0.902, 0.5683, 0.89], ["O", 0.0904, 0.566, 0.5687], ["O", 0.3557, 0.6035, 0.5991], ["O", 0.3905, 0.8975, 0.9794], ["O", 0.8507, 0.3476, 0.4852], ["O", 0.0113, 0.1338, 0.872], ["O", 0.6684, 0.598, 0.9662], ["O", 0.8496, 0.9178, 0.5515], ["Hf", 0.1683, 0.117, 0.5057], ["O", 0.4711, 0.1724, 0.64], ["O", 0.2352, 0.2625, 0.6832], ["O", 0.2363, 0.2717, 0.9055], ["O", 0.1829, 0.1105, 0.74], ["O", 0.0043, 0.3436, 0.8312], ["O", 0.1913, 0.9303, 0.6566], ["O", 0.6873, 0.026, 0.9464], ["O", 0.9273, 0.3808, 0.5525], ["Hf", 0.2098, 0.9668, 0.5948], ["Hf", 0.2407, 0.2907, 0.7435], ["O", 0.3572, 0.0536, 0.6939], ["Hf", 0.1012, 0.6537, 0.516], ["O", 0.3326, 0.4347, 0.7373], ["O", 0.3764, 0.8316, 0.8743], ["O", 0.531, 0.2616, 0.5052], ["Hf", 0.3736, 0.5591, 0.6952], ["O", 0.5068, 0.7649, 0.5259], ["O", 0.4015, 0.4228, 0.4607], ["Si", 0.0552, 0.6158, 0.8006], ["Si", 0.4508, 0.244, 0.8101], ["O", 0.9925, 0.9141, 0.8655], ["O", 0.0031, 0.5975, 0.8454], ["O", 0.4051, 0.4206, 0.6553], ["O", 0.5067, 0.9533, 0.7338], ["Hf", 0.7203, 0.1217, 0.7897], ["O", 0.6194, 0.7544, 0.7512], ["O", 0.4543, 0.3833, 0.8171], ["O", 0.6794, 0.1064, 0.6588], ["O", 0.1738, 0.1462, 0.981], ["O", 0.061, 0.2884, 0.7545], ["O", 0.6109, 0.1329, 0.5635], ["O", 0.1055, 0.9676, 0.9398], ["O", 0.3906, 0.3389, 0.9678], ["O", 0.8733, 0.965, 0.6316], ["Si", 0.8704, 0.4563, 0.5157], ["Si", 0.9105, 0.9946, 0.5862], ["O", 0.5026, 0.6102, 0.6592], ["O", 0.5809, 0.6506, 0.5906], ["O", 0.404, 0.1874, 0.8521], ["Hf", 0.3978, 0.2429, 0.9134], ["Hf", 0.1765, 0.0974, 0.6783], ["O", 0.0487, 0.9801, 0.5814], ["Si", 0.6009, 0.1473, 0.5149], ["Si", 0.0624, 0.3834, 0.7913], ["Hf", 0.4041, 0.3708, 0.5198], ["O", 0.7474, 0.3544, 0.8328], ["O", 0.2357, 0.1232, 0.6185], ["O", 0.6096, 0.5656, 0.803], ["O", 0.9825, 0.5204, 0.4952], ["Hf", 0.6567, 0.1558, 0.9029], ["O", 0.0114, 0.2447, 0.9481], ["O", 0.0047, 0.7324, 0.7833], ["Hf", 0.1449, 0.1375, 0.9186], ["Si", 0.8935, 0.3137, 0.9385], ["O", 0.2581, 0.0002, 0.5367]]}, "structure_after_r2scan": {"lattice_angstrom": [[11.782, 0.0, 0.0], [0.0, 11.782, 0.0], [0.0, 0.0, 33.271]], "sites_fractional": [["Ga", 0.9865, 0.0047, 0.4474], ["In", 0.2855, 0.285, 0.4371], ["Ga", 0.017, 0.5265, 0.4378], ["In", 0.2456, 0.7599, 0.4394], ["Ga", 0.4759, 0.9868, 0.4448], ["In", 0.7412, 0.2537, 0.4437], ["Ga", 0.4989, 0.5141, 0.4362], ["In", 0.7176, 0.729, 0.4444], ["As", 0.1109, 0.3729, 0.4003], ["As", 0.3882, 0.1265, 0.3978], ["As", 0.0987, 0.8745, 0.3985], ["As", 0.3814, 0.6362, 0.3953], ["As", 0.6111, 0.374, 0.3979], ["As", 0.8793, 0.1294, 0.4002], ["As", 0.6079, 0.8753, 0.4008], ["As", 0.875, 0.6306, 0.3995], ["Ga", 0.9965, 0.2469, 0.3544], ["In", 0.2431, 0.9964, 0.3568], ["Ga", 0.9987, 0.7489, 0.3537], ["In", 0.2473, 0.5001, 0.3547], ["Ga", 0.5007, 0.2473, 0.3529], ["In", 0.7488, 0.9989, 0.356], ["Ga", 0.5007, 0.7539, 0.3529], ["In", 0.7504, 0.4978, 0.3543], ["As", 0.1151, 0.125, 0.3098], ["As", 0.385, 0.375, 0.3098], ["As", 0.1151, 0.625, 0.3098], ["As", 0.385, 0.875, 0.3098], ["As", 0.6151, 0.125, 0.3098], ["As", 0.885, 0.375, 0.3098], ["As", 0.6151, 0.625, 0.3098], ["As", 0.885, 0.875, 0.3098], ["Ga", 0.0, 0.0, 0.2656], ["In", 0.25, 0.25, 0.2656], ["Ga", 0.0, 0.5, 0.2656], ["In", 0.25, 0.75, 0.2656], ["Ga", 0.5, 0.0, 0.2656], ["In", 0.75, 0.25, 0.2656], ["Ga", 0.5, 0.5, 0.2656], ["In", 0.75, 0.75, 0.2656], ["As", 0.1151, 0.375, 0.2213], ["As", 0.385, 0.125, 0.2213], ["As", 0.1151, 0.875, 0.2213], ["As", 0.385, 0.625, 0.2213], ["As", 0.6151, 0.375, 0.2213], ["As", 0.885, 0.125, 0.2213], ["As", 0.6151, 0.875, 0.2213], ["As", 0.885, 0.625, 0.2213], ["Ga", 0.0, 0.25, 0.1771], ["In", 0.25, 0.0, 0.1771], ["Ga", 0.0, 0.75, 0.1771], ["In", 0.25, 0.5, 0.1771], ["Ga", 0.5, 0.25, 0.1771], ["In", 0.75, 0.0, 0.1771], ["Ga", 0.5, 0.75, 0.1771], ["In", 0.75, 0.5, 0.1771], ["As", 0.1151, 0.125, 0.1328], ["As", 0.385, 0.375, 0.1328], ["As", 0.1151, 0.625, 0.1328], ["As", 0.385, 0.875, 0.1328], ["As", 0.6151, 0.125, 0.1328], ["As", 0.885, 0.375, 0.1328], ["As", 0.6151, 0.625, 0.1328], ["As", 0.885, 0.875, 0.1328], ["Ga", 0.9985, 0.0043, 0.0903], ["In", 0.2529, 0.2474, 0.0875], ["Ga", 0.0039, 0.4977, 0.0886], ["In", 0.2564, 0.7425, 0.0866], ["Ga", 0.4984, 0.0056, 0.0887], ["In", 0.752, 0.2462, 0.0866], ["Ga", 0.5008, 0.4998, 0.0873], ["In", 0.7475, 0.7503, 0.0899], ["As", 0.1269, 0.381, 0.0415], ["As", 0.3705, 0.1064, 0.0431], ["As", 0.117, 0.8816, 0.0502], ["As", 0.392, 0.6204, 0.0373], ["As", 0.6056, 0.3647, 0.0435], ["As", 0.8937, 0.1211, 0.0409], ["As", 0.6224, 0.8853, 0.0453], ["As", 0.8787, 0.618, 0.0479], ["Ga", 0.0472, 0.2225, 0.0036], ["In", 0.2273, 0.9739, 0.9906], ["Ga", 0.9897, 0.7605, 0.0135], ["In", 0.2819, 0.4683, 0.9912], ["Ga", 0.4742, 0.2447, 0.0025], ["In", 0.7815, 0.9716, 0.9967], ["Ga", 0.4914, 0.7782, 0.001], ["In", 0.7486, 0.49, 0.0048], ["O", 0.2093, 0.5449, 0.6766], ["O", 0.3974, 0.3372, 0.5811], ["Hf", 0.0639, 0.8508, 0.754], ["O", 0.8608, 0.1183, 0.5772], ["Hf", 0.3208, 0.5095, 0.7974], ["O", 0.9045, 0.8515, 0.9759], ["O", 0.3217, 0.7421, 0.6722], ["Hf", 0.1018, 0.3883, 0.5572], ["O", 0.8015, 0.2151, 0.9165], ["O", 0.6795, 0.952, 0.7825], ["O", 0.8376, 0.3608, 0.9783], ["Si", 0.1063, 0.6189, 0.9456], ["O", 0.839, 0.7229, 0.9078], ["O", 0.6171, 0.3689, 0.6155], ["O", 0.5159, 0.159, 0.9547], ["O", 0.2257, 0.442, 0.524], ["O", 0.2768, 0.2306, 0.4973], ["Si", 0.4335, 0.7122, 0.8577], ["O", 0.9403, 0.9485, 0.7297], ["O", 0.1807, 0.3826, 0.6094], ["Hf", 0.8688, 0.2493, 0.8537], ["O", 0.3675, 0.5954, 0.8457], ["Si", 0.8669, 0.8304, 0.5119], ["O", 0.4919, 0.7529, 0.8153], ["O", 0.1831, 0.0252, 0.8621], ["Hf", 0.6164, 0.4428, 0.8491], ["O", 0.9015, 0.3845, 0.898], ["O", 0.5944, 0.6039, 0.4672], ["O", 0.5067, 0.8883, 0.6417], ["Hf", 0.9753, 0.1172, 0.7519], ["O", 0.9873, 0.5486, 0.941], ["O", 0.4267, 0.6081, 0.7573], ["Hf", 0.3334, 0.0081, 0.7554], ["O", 0.9725, 0.0947, 0.4963], ["O", 0.6907, 0.9132, 0.7041], ["O", 0.559, 0.3003, 0.8912], ["O", 0.0921, 0.7176, 0.9108], ["O", 0.2268, 0.8863, 0.7603], ["O", 1.0, 0.1149, 0.6874], ["O", 0.1412, 0.0586, 0.4527], ["O", 0.7264, 0.1209, 0.8514], ["Hf", 0.3184, 0.2782, 0.6304], ["O", 0.7565, 0.5272, 0.5273], ["Si", 0.5376, 0.6638, 0.7819], ["Hf", 0.6109, 0.204, 0.6158], ["O", 0.0694, 0.2271, 0.5417], ["O", 0.3347, 0.8443, 0.5865], ["Hf", 0.9892, 0.8419, 0.9197], ["Hf", 0.67, 0.6863, 0.9208], ["O", 0.7219, 0.1635, 0.4998], ["Hf", 0.3638, 0.8502, 0.5236], ["O", 0.1414, 0.7323, 0.6256], ["O", 0.7506, 0.753, 0.5061], ["O", 0.1051, 0.7678, 0.7048], ["Hf", 0.5137, 0.0159, 0.6759], ["O", 0.193, 0.3789, 0.7966], ["O", 0.0083, 0.499, 0.7736], ["O", 0.5302, 0.0336, 0.4943], ["Hf", 0.3577, 0.9909, 0.8638], ["Hf", 0.4448, 0.7388, 0.6231], ["O", 0.5638, 0.1934, 0.7932], ["Si", 0.1887, 0.7859, 0.6675], ["O", 0.2401, 0.7429, 0.5101], ["O", 0.5234, 0.0163, 0.8903], ["O", 0.0411, 0.0092, 0.7978], ["O", 0.9805, 0.7532, 0.5197], ["O", 0.3995, 0.9907, 0.8086], ["O", 0.5322, 0.6694, 0.8878], ["Hf", 0.4956, 0.4854, 0.6068], ["O", 0.1294, 0.6212, 0.4565], ["O", 0.185, 0.6082, 0.7965], ["O", 0.364, 0.8894, 0.4635], ["O", 0.501, 0.4956, 0.5399], ["O", 0.8845, 0.895, 0.4692], ["O", 0.1057, 0.6868, 0.988], ["Hf", 0.8212, 0.0129, 0.6862], ["O", 0.8004, 0.1242, 0.7335], ["O", 0.2181, 0.5426, 0.9415], ["Si", 0.0499, 0.0167, 0.8468], ["O", 0.3261, 0.0734, 0.9232], ["O", 0.8772, 0.1655, 0.7998], ["Si", 0.6222, 0.8829, 0.7457], ["Hf", 0.6104, 0.6298, 0.5299], ["Hf", 0.8912, 0.2051, 0.5282], ["Hf", 0.5112, 0.9759, 0.9473], ["Hf", 0.1893, 0.5693, 0.6189], ["O", 0.7218, 0.5387, 0.8845], ["O", 0.5804, 0.8132, 0.9531], ["O", 0.3523, 0.1968, 0.7743], ["Hf", 0.8988, 0.5618, 0.8908], ["O", 0.0794, 0.5606, 0.5699], ["O", 0.3425, 0.5967, 0.5999], ["O", 0.3888, 0.892, 0.9802], ["O", 0.8431, 0.3433, 0.4851], ["O", 0.0042, 0.1307, 0.8717], ["O", 0.6645, 0.5933, 0.9666], ["O", 0.8481, 0.9069, 0.5521], ["Hf", 0.1588, 0.1131, 0.5067], ["O", 0.4632, 0.167, 0.6399], ["O", 0.2273, 0.2557, 0.6837], ["O", 0.2284, 0.2675, 0.9059], ["O", 0.1738, 0.1039, 0.7401], ["O", 0.9915, 0.3397, 0.8296], ["O", 0.1847, 0.925, 0.6571], ["O", 0.6822, 0.023, 0.9472], ["O", 0.9174, 0.3775, 0.553], ["Hf", 0.2041, 0.9611, 0.5952], ["Hf", 0.2323, 0.2833, 0.744], ["O", 0.3501, 0.0487, 0.6947], ["Hf", 0.1004, 0.6431, 0.5162], ["O", 0.3264, 0.425, 0.7382], ["O", 0.3685, 0.8243, 0.8751], ["O", 0.5169, 0.258, 0.5061], ["Hf", 0.3648, 0.5492, 0.696], ["O", 0.5009, 0.7625, 0.5259], ["O", 0.392, 0.4209, 0.4606], ["Si", 0.0479, 0.6097, 0.8005], ["Si", 0.4421, 0.2362, 0.8107], ["O", 0.9812, 0.9116, 0.8661], ["O", 0.9949, 0.5881, 0.8448], ["O", 0.396, 0.4127, 0.6559], ["O", 0.4998, 0.9461, 0.7343], ["Hf", 0.7113, 0.1138, 0.7901], ["O", 0.6104, 0.7465, 0.7517], ["O", 0.4446, 0.3751, 0.8175], ["O", 0.6714, 0.1004, 0.6595], ["O", 0.1666, 0.1418, 0.9811], ["O", 0.0516, 0.2828, 0.7539], ["O", 0.599, 0.1286, 0.564], ["O", 0.1029, 0.9603, 0.9392], ["O", 0.3856, 0.3359, 0.968], ["O", 0.8658, 0.9588, 0.6319], ["Si", 0.8625, 0.4521, 0.5156], ["Si", 0.9041, 0.9877, 0.5865], ["O", 0.4921, 0.6029, 0.6593], ["O", 0.5695, 0.6447, 0.5909], ["O", 0.397, 0.1795, 0.8529], ["Hf", 0.3892, 0.2385, 0.9139], ["Hf", 0.1674, 0.0916, 0.6788], ["O", 0.0428, 0.9774, 0.5822], ["Si", 0.5886, 0.1442, 0.5155], ["Si", 0.0529, 0.3786, 0.7903], ["Hf", 0.3924, 0.3703, 0.5199], ["O", 0.7376, 0.3483, 0.8329], ["O", 0.229, 0.1174, 0.6189], ["O", 0.6018, 0.559, 0.8041], ["O", 0.9756, 0.5149, 0.4951], ["Hf", 0.6483, 0.1512, 0.9031], ["O", 0.0029, 0.2377, 0.9483], ["O", 0.9979, 0.7277, 0.7841], ["Hf", 0.1378, 0.1328, 0.9189], ["Si", 0.8862, 0.3083, 0.9385], ["O", 0.2516, 0.9971, 0.5372]]}, "definitions": "The barrier for holes is the channel's valence edge less the insulator's, and that for electrons is the insulator's conduction edge less the channel's. By our own rule, the glass's valence edge passes over one filled level for every 20 anions, which in oxides usually puts it 0.2 to 0.7 eV under the highest, and with nitrogen can put it further. Its conduction edge passes over up to as many empty levels that are spread over fewer than ten atoms.", "run_times": ["r²SCAN and HSE06 on the channel's crystal in our DFT code (8 atoms): 279 s on 16 vCPUs (AMD EPYC).", "melt, quench and vibrations of the glass with PET-MAD, 6 runs (102 atoms): 1,969 to 2,621 s each on 4 vCPUs (AMD EPYC).", "r²SCAN relaxation of the glass in our DFT code, 6 runs (102 atoms): 174 to 953 s each on 16 vCPUs (AMD EPYC, Intel Xeon).", "levels of the glass in our DFT code, once with HSE06 and twice with dielectric-dependent PBE0, 6 runs (102 atoms): 341 to 704 s each on 16 vCPUs (AMD EPYC, Intel Xeon).", "melt and quench of the insulator on the channel with PET-MAD, 10 runs (241 atoms): 587 to 2,357 s each on 16 vCPUs (AMD EPYC, Intel Xeon).", "r²SCAN relaxation of the stack in our DFT code, 10 runs (241 atoms): 244 to 782 s each on 16 vCPUs (AMD EPYC, Intel Xeon)."]}